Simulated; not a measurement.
{"formula": "Ba4Bi3ZnO12", "space_group": "Im-3m", "property": "electric field gradients and quadrupole couplings", "method": {"name": "r²SCAN", "program": "dft", "known_error": "In our tests on 74 crystals, 83 quadrupole couplings of various elements lay typically 10% from the measured ones, and within 25% four times in five, though small ones can be far off."}, "notes": ["The gradients are for atoms at rest. Vzz is the tensor's principal value of largest size. A coupling is the size of eQVzz/h, for the isotope's tabulated quadrupole moment Q (Stone, IAEA, INDC(NDS)-0833, 2021, and for Bi arXiv:2503.19488). A site's number counts its element's sites in the structure's order. The gradients are calculated with harder PAW data than usual, which can change the gradients at elements other than Bi by about a tenth.", "Spin–orbit coupling is left out, which can move the gradients at and beside Bi. In our tests it moved some heavy elements' by next to nothing, and Bi's in Bi₂Se₃ by over half."], "caution": "Some of these results are doubtful; see the notes after them.", "structure": {"cell": {"a": 8.498}, "sites": [["Ba", "8c", 0.25, 0.25, 0.25], ["Bi", "6b", 0, 0.5, 0.5], ["Zn", "2a", 0, 0, 0], ["O", "12d", 0.25, 0, 0.5], ["O", "12e", 0.2523, 0, 0]], "relaxed_in": "r²SCAN", "starting_structure": "a calculated one from the Alexandria database"}, "values": {"sites": {"Ba": {"Vzz_1e21_V_per_m2": -4.75, "asymmetry": 0.0, "isotope": "137Ba", "quadrupole_coupling_size_MHz": 27.1, "highest_NQR_line_MHz": 13.6}, "Bi": {"Vzz_1e21_V_per_m2": -24.4, "asymmetry": 0.0, "Vzz_axis": "along ⟨100⟩ (towards a neighbouring O)", "isotope": "209Bi", "quadrupole_coupling_size_MHz": 249, "highest_NQR_line_MHz": 41.4}, "Zn": {"Vzz_1e21_V_per_m2": 0.0}, "O1": {"Vzz_1e21_V_per_m2": 12.4, "asymmetry": 0.0, "isotope": "17O", "quadrupole_coupling_size_MHz": 7.65, "highest_NQR_line_MHz": 2.29}, "O2": {"Vzz_1e21_V_per_m2": 13.6, "asymmetry": 0.0, "isotope": "17O", "quadrupole_coupling_size_MHz": 8.4, "highest_NQR_line_MHz": 2.52}}}, "ground_state": {"method": "r²SCAN", "program": "dft", "energy_above_hull_meV_per_atom": 0, "magnetic_order": "none"}, "notes_on_the_results": {"notes": ["Among the atoms of Bi, Vzz lies along 3 different directions.", "By Löwdin's projections, Bi's p orbital along the axis of Vzz holds 0.57 electrons, and the two across it 0.56 each on average. These counts move charge from anions to cations, so they compare only between sites with like neighbours, and to about 0.03 electron. In our tests an imbalance of under 0.2 electron followed the gradient poorly.", "At Ba, O1 and O2, a coarser mesh of k-points may change the gradient by up to a quarter, or by 0.04 × 10²¹ V/m² where it is small.", "The remaining notes are on the crystal's structure and ground state.", "By the formula's charges, its Bi has a partly filled s shell, so in the real crystal those ions may split into two valences and open a gap. In our tests BaBiO₃, SrBiO₃ and BiO₂ were metals with one Bi site, but had gaps in lower forms with two."]}, "run_times": {"this_property": ["r²SCAN single point with electric field gradients (20 atoms, 9×9×9 k-mesh, 800 eV cutoff): 20 s on 16 vCPUs (AMD EPYC).", "r²SCAN single point with electric field gradients (20 atoms, 7×7×7 k-mesh, 800 eV cutoff): 37 s on 4 vCPUs (AMD EPYC).", "r²SCAN single point (20 atoms, 7×7×7 k-mesh): 21 s on 4 vCPUs (AMD EPYC).", "Together these used 9.2 vCPU-minutes."]}}